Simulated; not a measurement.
{"material": "amorphous Zr₀.₆Al₀.₄O₁.₈ on Si", "family": "amorphous insulators on silicon, germanium and other cubic channels", "design": {"channel": "Si", "host": "Zr", "guest": "Al", "share": 0.4, "nitrogen": 0}, "what": "one periodic stack of amorphous Zr₀.₆Al₀.₄O₁.₈ and Si(001), with two interfaces", "formula": "Al16Zr24O88Si88", "method": "A stack is periodic, with two abrupt interfaces on Si(001), and has no native oxide, interlayer, hydrogen or fixed charge. The insulator has just enough extra anions to take the electrons of the faces' cut bonds. The insulator was melted and quenched between the faces by the learned potential PET-MAD, with every mass set to 25 u, under restraints that keep the channel whole, its back bonds free of anions, the anions apart and the film unpolarised. Then r²SCAN relaxed it for up to about eight steps at one k-point, with the channel's inner planes held, and lined up the two sides by the potentials at their atoms. The insulator's edges are medians over 6 cells of the glass alone, which PET-MAD quenched and r²SCAN relaxed. They are from PBE0 with 1/ε∞ of exact exchange, in one snapshot of PET-MAD's zero-point and 300 K vibrations. The channel's edges are HSE06's at r²SCAN's lattice, with the valence edge raised as spin–orbit coupling raises r²SCAN's. The code is our DFT code, but for the channel's lattice and spin–orbit shift and the glass's ε∞, which are VASP's.", "check_against_measurements": {"summary": "This method failed its check, against internal photoemission from one group on 12 channels and photoemission from seven groups on silicon. Between channels, a change in the insulator's conduction edge over the channel's valence edge was 0.68 eV off (root mean square), where 0.5 was allowed and predicting no change gives 0.70. A change of insulator was 0.69 eV off for electrons, against 0.64, and 0.87 for holes, against 0.92. Without silica, both were about twice as far off as predicting no change. Against internal photoemission, the conduction edges of insulators other than silica lay 0.5 eV too low on silicon, on average, and 0.5 eV too high on germanium. Barriers for holes were 0.7 eV too high on average, and Al₂O₃'s and HfO₂'s on silicon 0.9 to 2.3 eV too high. Nine of the alloy channels weren't compared, SiGe among them. The channel's gap, which the barrier for electrons subtracts, is unchecked, as are the density, the permittivity and the bonds.", "properties": {}}, "caveats": ["The potential feels no long-range field, and it sets where the ions near the interface end up, and so the interface's dipole. Melting eight pairs again in r²SCAN moved their mean barriers by up to 0.7 eV, and the standard errors leave that out.", "A stack has a gap if r²SCAN gives it over 0.3 eV at its one k-point. The others are averaged in, and the mean is unsound if they are the majority.", "By our own rule, a cell is partly crystallised if its cations' strongest Bragg peak is over half a perfect crystal's. Glassy ones have 0.15 to 0.4 of it, and some lie between.", "The hybrid's gaps of these glasses can miss those of real films by about 2 eV either way. Silica's is 9.9 eV against a measured 8.9 (Afanas'ev and Stesmans, 2000)."], "why_null": "On silicon, melts by this potential put the conduction edges of Al₂O₃, AlN and ZrO₂ 0.9 to 1.7 eV below those from internal photoemission, so such melts' barriers are left null where the cations are mostly Al or mostly Zr.", "against_photoemission": "This very pair wasn't compared. In the check's ZrO₂ on Si, the insulator's conduction edge over the channel's valence edge is 0.57 eV below the median of 3 series of measurements (whose values span 1.0 eV), and the barrier for holes is 0.30 eV above the median of 3 series of measurements (whose values span 0.6 eV). This design may miss by another amount.", "this_stack": {"electron_barrier_ev": null, "hole_barrier_ev": null, "r2scan_gap_at_one_k_point_ev": 0.75}, "mean_of_all_stacks": {"electron_barrier_ev": null, "hole_barrier_ev": null, "percent_with_a_gap": 100.0}, "partly_crystallised": false, "strongest_bragg_peak_of_the_cations": 0.196, "mean_atom_of_the_channel_faces": {"bonds_to_insulator_anions": 2.0, "bonds_to_insulator_cations": 0.0, "bonds_along_the_face": 0.0, "share_with_under_four_bonds": 0.0}, "largest_force_left_ev_angstrom": 0.111, "quench_ps": 14.1, "structure_from_learned_potential": {"lattice_angstrom": [[10.88, 0.0, 0.0], [0.0, 10.88, 0.0], [0.0, 0.0, 30.811]], "sites_fractional": [["Si", 0.0318, 0.0198, 0.4408], ["Si", 0.232, 0.2316, 0.4462], ["Si", 0.9674, 0.4739, 0.445], ["Si", 0.258, 0.7724, 0.4405], ["Si", 0.4674, 0.9734, 0.4436], ["Si", 0.7631, 0.2659, 0.4448], ["Si", 0.5273, 0.5271, 0.4426], ["Si", 0.7442, 0.7195, 0.4447], ["Si", 0.1227, 0.3744, 0.4021], ["Si", 0.3728, 0.1251, 0.3995], ["Si", 0.1267, 0.8787, 0.3938], ["Si", 0.3755, 0.6271, 0.3997], ["Si", 0.6269, 0.3771, 0.3987], ["Si", 0.8756, 0.1248, 0.4007], ["Si", 0.6276, 0.8716, 0.403], ["Si", 0.8725, 0.615, 0.396], ["Si", 0.0001, 0.25, 0.355], ["Si", 0.2528, 0.0042, 0.3519], ["Si", 0.9976, 0.7478, 0.3536], ["Si", 0.2488, 0.4993, 0.3559], ["Si", 0.4998, 0.2504, 0.3552], ["Si", 0.7494, 0.9985, 0.3562], ["Si", 0.5016, 0.7517, 0.3548], ["Si", 0.7473, 0.4963, 0.3518], ["Si", 0.125, 0.125, 0.309], ["Si", 0.375, 0.375, 0.309], ["Si", 0.125, 0.625, 0.309], ["Si", 0.375, 0.875, 0.309], ["Si", 0.625, 0.125, 0.309], ["Si", 0.875, 0.375, 0.309], ["Si", 0.625, 0.625, 0.309], ["Si", 0.875, 0.875, 0.309], ["Si", 0.0, 0.0, 0.2648], ["Si", 0.25, 0.25, 0.2648], ["Si", 0.0, 0.5, 0.2648], ["Si", 0.25, 0.75, 0.2648], ["Si", 0.5, 0.0, 0.2648], ["Si", 0.75, 0.25, 0.2648], ["Si", 0.5, 0.5, 0.2648], ["Si", 0.75, 0.75, 0.2648], ["Si", 0.125, 0.375, 0.2207], ["Si", 0.375, 0.125, 0.2207], ["Si", 0.125, 0.875, 0.2207], ["Si", 0.375, 0.625, 0.2207], ["Si", 0.625, 0.375, 0.2207], ["Si", 0.875, 0.125, 0.2207], ["Si", 0.625, 0.875, 0.2207], ["Si", 0.875, 0.625, 0.2207], ["Si", 0.0, 0.25, 0.1766], ["Si", 0.25, 0.0, 0.1766], ["Si", 0.0, 0.75, 0.1766], ["Si", 0.25, 0.5, 0.1766], ["Si", 0.5, 0.25, 0.1766], ["Si", 0.75, 0.0, 0.1766], ["Si", 0.5, 0.75, 0.1766], ["Si", 0.75, 0.5, 0.1766], ["Si", 0.125, 0.125, 0.1324], ["Si", 0.375, 0.375, 0.1324], ["Si", 0.125, 0.625, 0.1324], ["Si", 0.375, 0.875, 0.1324], ["Si", 0.625, 0.125, 0.1324], ["Si", 0.875, 0.375, 0.1324], ["Si", 0.625, 0.625, 0.1324], ["Si", 0.875, 0.875, 0.1324], ["Si", 0.0031, 0.0003, 0.0896], ["Si", 0.248, 0.2502, 0.0856], ["Si", 0.0007, 0.501, 0.0865], ["Si", 0.2513, 0.7446, 0.0899], ["Si", 0.4979, 0.007, 0.0879], ["Si", 0.7506, 0.2473, 0.0891], ["Si", 0.5004, 0.5017, 0.0888], ["Si", 0.7489, 0.7489, 0.0869], ["Si", 0.1266, 0.3805, 0.0402], ["Si", 0.3724, 0.1233, 0.04], ["Si", 0.1282, 0.8705, 0.0481], ["Si", 0.3734, 0.6235, 0.0444], ["Si", 0.6248, 0.3737, 0.0465], ["Si", 0.8811, 0.1266, 0.046], ["Si", 0.6283, 0.8874, 0.0454], ["Si", 0.8717, 0.6203, 0.0409], ["Si", 0.9842, 0.2644, 0.9997], ["Si", 0.2699, 0.9622, 0.0007], ["Si", 0.9818, 0.774, 0.0039], ["Si", 0.2713, 0.4869, 0.9948], ["Si", 0.4804, 0.2783, 0.0007], ["Si", 0.7772, 0.9882, 0.0007], ["Si", 0.4869, 0.7719, 0.0071], ["Si", 0.7685, 0.4644, 0.9992], ["Zr", 0.4273, 0.5313, 0.5995], ["O", 0.5965, 0.2588, 0.7235], ["Al", 0.3649, 0.3959, 0.5181], ["O", 0.8097, 0.2225, 0.8895], ["O", 0.9959, 0.3977, 0.8572], ["O", 0.3649, 0.5647, 0.7342], ["O", 0.5637, 0.6176, 0.6398], ["O", 0.1258, 0.4268, 0.6941], ["O", 0.1159, 0.3087, 0.777], ["Zr", 0.8955, 0.5918, 0.8219], ["O", 0.2788, 0.5566, 0.8429], ["O", 0.4419, 0.9672, 0.726], ["O", 0.0825, 0.089, 0.73], ["Al", 0.103, 0.086, 0.9261], ["O", 0.7846, 0.7047, 0.6182], ["O", 0.2791, 0.5011, 0.5495], ["Al", 0.2842, 0.6111, 0.9008], ["Zr", 0.1629, 0.2581, 0.717], ["Al", 0.5755, 0.2337, 0.8024], ["O", 0.3124, 0.3229, 0.8428], ["O", 0.2582, 0.5686, 0.6284], ["Al", 0.8678, 0.1614, 0.5914], ["O", 0.2026, 0.1221, 0.8838], ["O", 0.5004, 0.3704, 0.7853], ["O", 0.541, 0.2519, 0.8598], ["O", 0.1726, 0.7411, 0.4828], ["Zr", 0.1545, 0.4123, 0.8265], ["O", 0.0059, 0.548, 0.4888], ["O", 0.6628, 0.8898, 0.5494], ["Zr", 0.6575, 0.3161, 0.9092], ["O", 0.9302, 0.9214, 0.7484], ["O", 0.4781, 0.1195, 0.783], ["O", 0.1281, 0.1261, 0.4581], ["O", 0.6273, 0.7775, 0.8812], ["Zr", 0.1972, 0.7239, 0.8082], ["O", 0.5962, 0.8917, 0.7934], ["O", 0.0943, 0.3795, 0.602], ["Zr", 0.4652, 0.4658, 0.8407], ["O", 0.4416, 0.5774, 0.9014], ["O", 0.0695, 0.8465, 0.826], ["Al", 0.6084, 0.9122, 0.8516], ["O", 0.0363, 0.2027, 0.956], ["O", 0.5756, 0.7473, 0.7225], ["O", 0.7371, 0.9993, 0.8604], ["Zr", 0.4566, 0.2296, 0.6138], ["Zr", 0.6159, 0.7675, 0.5906], ["O", 0.9124, 0.6741, 0.8795], ["O", 0.0436, 0.6361, 0.5742], ["O", 0.9839, 0.123, 0.8217], ["O", 0.3634, 0.87, 0.4557], ["O", 0.2823, 0.2818, 0.4925], ["Zr", 0.9159, 0.0581, 0.6934], ["Zr", 0.4647, 0.404, 0.7181], ["Al", 0.9916, 0.7897, 0.7112], ["Al", 0.4311, 0.9493, 0.7867], ["O", 0.8301, 0.4801, 0.685], ["Zr", 0.0288, 0.8027, 0.8972], ["O", 0.5756, 0.8847, 0.6441], ["O", 0.4599, 0.3647, 0.5664], ["O", 0.8714, 0.3591, 0.9867], ["Al", 0.4728, 0.8473, 0.6887], ["O", 0.0009, 0.9494, 0.4871], ["O", 0.8098, 0.7226, 0.7932], ["Al", 0.4683, 0.6764, 0.7621], ["O", 0.5043, 0.028, 0.4905], ["O", 0.9851, 0.8994, 0.665], ["O", 0.521, 0.1201, 0.6655], ["Al", 0.1556, 0.52, 0.5841], ["O", 0.2008, 0.7397, 0.8825], ["O", 0.8304, 0.0794, 0.5441], ["O", 0.455, 0.3893, 0.6517], ["O", 0.488, 0.669, 0.5636], ["Al", 0.4775, 0.13, 0.7219], ["Zr", 0.8838, 0.2685, 0.8299], ["Zr", 0.6128, 0.632, 0.9141], ["O", 0.0733, 0.5799, 0.8033], ["O", 0.8844, 0.253, 0.7073], ["Zr", 0.7066, 0.6212, 0.6803], ["O", 0.6327, 0.6258, 0.4598], ["Zr", 0.9611, 0.3737, 0.6551], ["O", 0.8683, 0.3674, 0.4603], ["O", 0.1939, 0.992, 0.9576], ["O", 0.7508, 0.0475, 0.9536], ["Zr", 0.0094, 0.7225, 0.5094], ["O", 0.4651, 0.4657, 0.4839], ["O", 0.2305, 0.5405, 0.9476], ["O", 0.3392, 0.765, 0.679], ["O", 0.5541, 0.2493, 0.9556], ["O", 0.8289, 0.7407, 0.7071], ["O", 0.8546, 0.3095, 0.6096], ["O", 0.696, 0.2016, 0.4854], ["O", 0.0419, 0.743, 0.9572], ["Zr", 0.7537, 0.3567, 0.7364], ["O", 0.8372, 0.7475, 0.4856], ["Zr", 0.7392, 0.8538, 0.7536], ["O", 0.9843, 0.8618, 0.5634], ["Al", 0.1327, 0.2186, 0.6046], ["O", 0.3484, 0.2426, 0.7179], ["O", 0.0628, 0.2018, 0.658], ["Zr", 0.6446, 0.0664, 0.5284], ["O", 0.7333, 0.2307, 0.7925], ["O", 0.8742, 0.8748, 0.993], ["O", 0.5943, 0.1241, 0.5874], ["O", 0.0302, 0.1233, 0.5758], ["O", 0.4561, 0.9796, 0.8509], ["Al", 0.8212, 0.0532, 0.9028], ["Zr", 0.9592, 0.7615, 0.617], ["O", 0.3643, 0.7885, 0.7849], ["Zr", 0.0771, 0.0045, 0.7887], ["O", 0.3805, 0.8649, 0.9876], ["Al", 0.6541, 0.0335, 0.6514], ["O", 0.376, 0.3799, 0.9871], ["O", 0.8422, 0.4323, 0.7898], ["O", 0.5217, 0.6046, 0.8076], ["O", 0.1285, 0.749, 0.7422], ["O", 0.6417, 0.4702, 0.872], ["O", 0.2635, 0.0222, 0.7994], ["O", 0.6257, 0.4999, 0.7233], ["O", 0.73, 0.9998, 0.7065], ["O", 0.0463, 0.6755, 0.668], ["Al", 0.974, 0.0075, 0.5387], ["O", 0.9761, 0.9897, 0.9066], ["Zr", 0.2224, 0.6342, 0.69], ["Zr", 0.3444, 0.1318, 0.8477], ["O", 0.5671, 0.7026, 0.9705], ["O", 0.7042, 0.4822, 0.9509], ["O", 0.8093, 0.0716, 0.635], ["O", 0.2867, 0.1844, 0.6067]]}, "structure_after_r2scan": {"lattice_angstrom": [[10.88, 0.0, 0.0], [0.0, 10.88, 0.0], [0.0, 0.0, 30.811]], "sites_fractional": [["Si", 0.034, 0.0219, 0.4391], ["Si", 0.2341, 0.2329, 0.4444], ["Si", 0.97, 0.4775, 0.4421], ["Si", 0.2599, 0.7746, 0.4387], ["Si", 0.4693, 0.9735, 0.4405], ["Si", 0.768, 0.2697, 0.4414], ["Si", 0.5291, 0.528, 0.4409], ["Si", 0.7451, 0.7208, 0.4418], ["Si", 0.1256, 0.3764, 0.4012], ["Si", 0.3741, 0.1264, 0.3984], ["Si", 0.1273, 0.8794, 0.393], ["Si", 0.3761, 0.6275, 0.3994], ["Si", 0.6274, 0.3782, 0.3977], ["Si", 0.8779, 0.1255, 0.3995], ["Si", 0.6294, 0.8729, 0.4018], ["Si", 0.8738, 0.617, 0.3942], ["Si", 0.0023, 0.2514, 0.3543], ["Si", 0.2534, 0.005, 0.3512], ["Si", 0.9989, 0.749, 0.3526], ["Si", 0.2505, 0.5005, 0.3551], ["Si", 0.5009, 0.2512, 0.3542], ["Si", 0.7506, 0.9996, 0.3552], ["Si", 0.5021, 0.7519, 0.3543], ["Si", 0.7477, 0.4969, 0.3508], ["Si", 0.125, 0.125, 0.309], ["Si", 0.375, 0.375, 0.309], ["Si", 0.125, 0.625, 0.309], ["Si", 0.375, 0.875, 0.309], ["Si", 0.625, 0.125, 0.309], ["Si", 0.875, 0.375, 0.309], ["Si", 0.625, 0.625, 0.309], ["Si", 0.875, 0.875, 0.309], ["Si", 0.0, 0.0, 0.2648], ["Si", 0.25, 0.25, 0.2648], ["Si", 0.0, 0.5, 0.2648], ["Si", 0.25, 0.75, 0.2648], ["Si", 0.5, 0.0, 0.2648], ["Si", 0.75, 0.25, 0.2648], ["Si", 0.5, 0.5, 0.2648], ["Si", 0.75, 0.75, 0.2648], ["Si", 0.125, 0.375, 0.2207], ["Si", 0.375, 0.125, 0.2207], ["Si", 0.125, 0.875, 0.2207], ["Si", 0.375, 0.625, 0.2207], ["Si", 0.625, 0.375, 0.2207], ["Si", 0.875, 0.125, 0.2207], ["Si", 0.625, 0.875, 0.2207], ["Si", 0.875, 0.625, 0.2207], ["Si", 0.0, 0.25, 0.1766], ["Si", 0.25, 0.0, 0.1766], ["Si", 0.0, 0.75, 0.1766], ["Si", 0.25, 0.5, 0.1766], ["Si", 0.5, 0.25, 0.1766], ["Si", 0.75, 0.0, 0.1766], ["Si", 0.5, 0.75, 0.1766], ["Si", 0.75, 0.5, 0.1766], ["Si", 0.125, 0.125, 0.1324], ["Si", 0.375, 0.375, 0.1324], ["Si", 0.125, 0.625, 0.1324], ["Si", 0.375, 0.875, 0.1324], ["Si", 0.625, 0.125, 0.1324], ["Si", 0.875, 0.375, 0.1324], ["Si", 0.625, 0.625, 0.1324], ["Si", 0.875, 0.875, 0.1324], ["Si", 0.0024, 0.0005, 0.0893], ["Si", 0.2474, 0.2503, 0.0857], ["Si", 0.0002, 0.5007, 0.0863], ["Si", 0.2503, 0.7449, 0.0895], ["Si", 0.4977, 0.0063, 0.0877], ["Si", 0.7507, 0.2463, 0.0887], ["Si", 0.4996, 0.5018, 0.0886], ["Si", 0.7484, 0.7488, 0.0868], ["Si", 0.125, 0.3794, 0.0397], ["Si", 0.3685, 0.1208, 0.0396], ["Si", 0.1253, 0.8699, 0.0473], ["Si", 0.3722, 0.6228, 0.0438], ["Si", 0.6219, 0.371, 0.0463], ["Si", 0.8799, 0.1244, 0.0447], ["Si", 0.6264, 0.8849, 0.0448], ["Si", 0.8692, 0.6186, 0.0402], ["Si", 0.9832, 0.2632, 0.9988], ["Si", 0.2661, 0.96, 0.9995], ["Si", 0.9792, 0.7725, 0.0036], ["Si", 0.2707, 0.4856, 0.9948], ["Si", 0.4753, 0.2761, 0.0013], ["Si", 0.7754, 0.9844, 0.0002], ["Si", 0.4827, 0.7721, 0.0064], ["Si", 0.7666, 0.4597, 0.9996], ["Zr", 0.4286, 0.5342, 0.5983], ["O", 0.6016, 0.259, 0.721], ["Al", 0.3669, 0.3989, 0.5165], ["O", 0.8059, 0.2175, 0.8901], ["O", 0.9926, 0.401, 0.8549], ["O", 0.3683, 0.563, 0.7331], ["O", 0.568, 0.6186, 0.6389], ["O", 0.1336, 0.427, 0.6916], ["O", 0.1377, 0.3162, 0.7741], ["Zr", 0.9005, 0.5888, 0.8224], ["O", 0.28, 0.5553, 0.8416], ["O", 0.4481, 0.9665, 0.7238], ["O", 0.0872, 0.0923, 0.7295], ["Al", 0.1022, 0.0868, 0.9254], ["O", 0.7898, 0.7049, 0.617], ["O", 0.2801, 0.5035, 0.5479], ["Al", 0.2857, 0.6098, 0.9009], ["Zr", 0.1718, 0.2584, 0.7144], ["Al", 0.5775, 0.2298, 0.803], ["O", 0.3152, 0.3219, 0.8439], ["O", 0.2584, 0.5727, 0.6264], ["Al", 0.8674, 0.1607, 0.5903], ["O", 0.2012, 0.1193, 0.8816], ["O", 0.5028, 0.3654, 0.7846], ["O", 0.5408, 0.2424, 0.8597], ["O", 0.1743, 0.7437, 0.4813], ["Zr", 0.1571, 0.4101, 0.8267], ["O", 0.0084, 0.5528, 0.486], ["O", 0.6609, 0.897, 0.5504], ["Zr", 0.6542, 0.3107, 0.9117], ["O", 0.9379, 0.9222, 0.748], ["O", 0.4843, 0.1172, 0.7808], ["O", 0.1297, 0.1282, 0.4566], ["O", 0.6301, 0.7673, 0.8774], ["Zr", 0.2008, 0.723, 0.8078], ["O", 0.5998, 0.8886, 0.7918], ["O", 0.0959, 0.3805, 0.6006], ["Zr", 0.4663, 0.4634, 0.8402], ["O", 0.4421, 0.5737, 0.8997], ["O", 0.0793, 0.8517, 0.8248], ["Al", 0.6102, 0.9059, 0.8504], ["O", 0.0377, 0.2055, 0.9543], ["O", 0.5793, 0.7446, 0.722], ["O", 0.7389, 0.994, 0.8592], ["Zr", 0.4605, 0.2329, 0.6123], ["Zr", 0.6209, 0.7687, 0.5892], ["O", 0.9205, 0.6798, 0.8777], ["O", 0.0452, 0.6376, 0.5731], ["O", 0.9861, 0.1352, 0.8187], ["O", 0.3657, 0.8714, 0.4541], ["O", 0.2853, 0.2845, 0.4905], ["Zr", 0.9241, 0.0585, 0.6928], ["Zr", 0.4699, 0.4035, 0.7172], ["Al", 0.9964, 0.79, 0.7102], ["Al", 0.4358, 0.9501, 0.7851], ["O", 0.8334, 0.4808, 0.6836], ["Zr", 0.036, 0.8059, 0.8983], ["O", 0.5845, 0.8825, 0.6447], ["O", 0.4589, 0.3703, 0.5658], ["O", 0.8688, 0.356, 0.9843], ["Al", 0.4784, 0.8434, 0.6879], ["O", 0.0025, 0.9519, 0.4857], ["O", 0.8179, 0.7193, 0.7918], ["Al", 0.47, 0.6755, 0.761], ["O", 0.5091, 0.0308, 0.4868], ["O", 0.9906, 0.9013, 0.6644], ["O", 0.5314, 0.1183, 0.663], ["Al", 0.1571, 0.5216, 0.5823], ["O", 0.2053, 0.7389, 0.8811], ["O", 0.8323, 0.0808, 0.5428], ["O", 0.4602, 0.3933, 0.6509], ["O", 0.4919, 0.6706, 0.5626], ["Al", 0.485, 0.1293, 0.7197], ["Zr", 0.8764, 0.2698, 0.8315], ["Zr", 0.6128, 0.6283, 0.9143], ["O", 0.0761, 0.5794, 0.8022], ["O", 0.8886, 0.2539, 0.7062], ["Zr", 0.7103, 0.6222, 0.6789], ["O", 0.6354, 0.6264, 0.4575], ["Zr", 0.9631, 0.374, 0.654], ["O", 0.8713, 0.3714, 0.4575], ["O", 0.1914, 0.9874, 0.9552], ["O", 0.7452, 0.043, 0.9527], ["Zr", 0.0099, 0.7258, 0.5067], ["O", 0.4696, 0.4676, 0.4831], ["O", 0.23, 0.54, 0.9472], ["O", 0.3451, 0.7613, 0.6779], ["O", 0.5467, 0.2419, 0.9553], ["O", 0.8325, 0.7431, 0.7062], ["O", 0.8565, 0.3081, 0.6096], ["O", 0.7014, 0.2065, 0.4826], ["O", 0.0425, 0.7405, 0.9567], ["Zr", 0.7566, 0.3566, 0.7356], ["O", 0.8381, 0.752, 0.4827], ["Zr", 0.7477, 0.8516, 0.7543], ["O", 0.9855, 0.8646, 0.5625], ["Al", 0.1354, 0.2195, 0.603], ["O", 0.3561, 0.2396, 0.7145], ["O", 0.0663, 0.2017, 0.6566], ["Zr", 0.6467, 0.0739, 0.5245], ["O", 0.7337, 0.2289, 0.7913], ["O", 0.8728, 0.8724, 0.9891], ["O", 0.5924, 0.1449, 0.58], ["O", 0.0312, 0.1249, 0.5748], ["O", 0.4583, 0.9748, 0.8487], ["Al", 0.8185, 0.0487, 0.9029], ["Zr", 0.9641, 0.7622, 0.6152], ["O", 0.3664, 0.7896, 0.783], ["Zr", 0.0825, 0.0107, 0.7891], ["O", 0.3767, 0.8637, 0.9854], ["Al", 0.6639, 0.0269, 0.6551], ["O", 0.3747, 0.3788, 0.9846], ["O", 0.8398, 0.4315, 0.7898], ["O", 0.521, 0.6002, 0.8059], ["O", 0.1323, 0.7462, 0.741], ["O", 0.6388, 0.4615, 0.8718], ["O", 0.2688, 0.0288, 0.7973], ["O", 0.6302, 0.4989, 0.7219], ["O", 0.7389, 1.0, 0.7076], ["O", 0.05, 0.6771, 0.667], ["Al", 0.9756, 0.0096, 0.5373], ["O", 0.9756, 0.9918, 0.9047], ["Zr", 0.2251, 0.6319, 0.689], ["Zr", 0.3487, 0.1303, 0.8482], ["O", 0.561, 0.7072, 0.9675], ["O", 0.6996, 0.4772, 0.9507], ["O", 0.8113, 0.0709, 0.6346], ["O", 0.2896, 0.1861, 0.6057]]}, "definitions": "The barrier for holes is the channel's valence edge less the insulator's, and that for electrons is the insulator's conduction edge less the channel's. By our own rule, the glass's valence edge passes over one filled level for every 20 anions, which in oxides usually puts it 0.2 to 0.7 eV under the highest, and with nitrogen can put it further. Its conduction edge passes over up to as many empty levels that are spread over fewer than ten atoms.", "run_times": ["r²SCAN and HSE06 on the channel's crystal in our DFT code (8 atoms): 26 s on 16 vCPUs (Intel Xeon).", "melt, quench and vibrations of the glass with PET-MAD, 6 runs (112 atoms): 2,454 to 3,212 s each on 4 vCPUs (AMD EPYC).", "r²SCAN relaxation of the glass in our DFT code, 6 runs (112 atoms): 98 to 473 s each on 16 vCPUs (AMD EPYC, Intel Xeon).", "levels of the glass in our DFT code, once with HSE06 and twice with dielectric-dependent PBE0, 6 runs (112 atoms): 279 to 484 s each on 16 vCPUs (AMD EPYC, Intel Xeon).", "melt and quench of the insulator on the channel with PET-MAD, 10 runs (216 atoms): 499 to 1,306 s each on 16 vCPUs (AMD EPYC, Intel Xeon).", "r²SCAN relaxation of the stack in our DFT code, 10 runs (216 atoms): 125 to 631 s each on 16 vCPUs (Intel Xeon)."]}